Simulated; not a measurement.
{"molecule": "GaH3(PH3)", "what": "The cross section and rate for the ionisation of trihydrido(phosphine)gallium by electrons, with its polarisability, in the gas", "formula": "H6GaP", "ligands": {"PH3": "phosphine"}, "about": "Each species is calculated as one molecule in vacuum, in its lowest form found. Molecules are chosen to fill series, and some have never been made.", "series": ["The ions of MH3(PH3), in the gas", "The ions of Ga(PH3)X3, in the gas", "The ions of GaH3L (L neutral), in the gas", "The ions of GaHₙ(PH3), in the gas"], "method": {"structure": "The lowest form found of the neutral, a singlet, from starts that the learned potential OrbMol-v2 proposed. It was relaxed in ωB97X-D3(BJ), in PySCF.", "cross_section": "The binary-encounter-Bethe (BEB) model of Kim and Rudd (Phys. Rev. A 50, 3954), a formula with no fitted constant, on the binding and kinetic energies of Hartree–Fock orbitals from PySCF 2.15.1. Those are in def2-TZVP. The level with the largest share (100%) of the orbital that ωB97X-D3(BJ)'s ion lacks is moved to ωB97M-V's vertical ionisation energy, as is any that lies above that, and the others keep Hartree–Fock's energies, which are often too deep. The rates depend strongly on those levels, so they're rougher than the peak. It's the total over all the ions that a collision gives, but leaves out excitation followed by autoionisation. Orbitals of like energies are listed together. Atoms beyond Ne have that basis uncontracted, and SBKJC core potentials, after Huo and Kim (Chem. Phys. Lett. 319, 576). Ionisation from those cores is left out.", "on_G₀W₀'s_levels": "The same sum, on ωB97X-D3(BJ)'s orbitals in that basis, with their binding energies from PySCF's G₀W₀ (density-fitted, by analytic continuation), and with no level moved. Each estimates a band of the photoelectron spectrum, without spin–orbit coupling, though beyond about 20 eV a real band often breaks up into satellites. Levels that DFT puts deeper than 40 eV only keep DFT's energies, and are marked so. A level's make-up is Löwdin's, in the free atoms' orbitals.", "dipole_and_polarisability": "ωB97M-V without its VV10 term, in PySCF, with all electrons in x2c-TZVPPall and diffuse functions. The polarisability is the electronic part alone, from the dipole in small static fields."}, "checks_against_measurements": ["On 13 measured peak cross sections of main-group molecules (etchants, CO2 and halides of Si, Ga, Ge and Sn), BEB on Hartree–Fock's levels is off by a mean of 1.54 Å² (20.6%), and it misses the limits that were set beforehand (20% in values, 50% in their differences, and 85% of those with the right sign). Its mean signed error is -9.8%, and its largest is 3.71 Å². Its differences between related molecules are 38% off, and 10 of the 11 that are clearly not zero have the right sign. On those 13, BEB on G₀W₀'s levels is off by 22.7%, and misses the limits too. On 7 more (alcohols, oxides of nitrogen and C2H2), which are too few to judge, the two are off by 12.5% and 20.6%, or 16.1% and 19.5% with a rough value for SiMe4.", "The rates, and the cross sections away from the peak, aren't checked.", "On 240 measured photoelectron bands up to 20 eV, of 50 small closed-shell molecules with no metal (matched in order), G₀W₀ is off by a mean of 0.24 eV (1.6%) and at most 1.0 eV, which passes the limit of 3% that was set beforehand. On 58 measured first bands of closed shells, many with heavy atoms, G₀W₀ is off by a mean of 0.15 eV (1.3%) and at most 0.5 eV, which passes the limit of 3% that was set beforehand. Radicals' aren't checked.", "On 16 measured polarisabilities (of hydrides, halides, three metallocenes and OsO4), ωB97M-V is off by a mean of 0.31 Å³ (3.6%), which passes the limit of 6% that was set beforehand, as do its trends. It had no case like this one, so this counts as unchecked."], "vertical_ionisation_energy_eV": {"ωB97M-V": 10.26, "PBE0-D3(BJ)": 10.02, "r²SCAN-D4": 9.94, "B2GP-PLYP-D3(BJ)": 10.16, "CCSD(T)": 10.28}, "Hartree–Fock_orbitals_[binding_eV,kinetic_eV,electrons]": [[10.8, 20.3, 4, "moved to the ionisation energy"], [11.6, 20.4, 2], [15.8, 16.8, 4], [16.4, 14.6, 2], [24.8, 11.0, 2], [30.8, 350.5, 10], [122.0, 166.8, 6], [178.0, 88.6, 2]], "BEB_cross_section_Å²": {"12 eV": 0.612, "15 eV": 1.87, "20 eV": 4.08, "30 eV": 6.93, "50 eV": 8.9, "70 eV": 9.09, "100 eV": 8.59, "200 eV": 6.63, "500 eV": 3.93, "1000 eV": 2.44}, "its_peak": {"eV": 64, "Å²": 9.11}, "BEB_rate_coefficient_for_Maxwellian_electrons_m³_per_s": {"kT = 2 eV": {"value": 3e-16, "with_the_methods'_highest_and_lowest_ionisation_energies": [3e-16, 3.6e-16]}, "kT = 3 eV": {"value": 2.4e-15, "with_the_methods'_highest_and_lowest_ionisation_energies": [2.4e-15, 2.7e-15]}, "kT = 5 eV": {"value": 1.5e-14, "with_the_methods'_highest_and_lowest_ionisation_energies": [1.5e-14, 1.6e-14]}, "kT = 10 eV": {"value": 7.1e-14, "with_the_methods'_highest_and_lowest_ionisation_energies": [7.1e-14, 7.5e-14]}}, "on_G₀W₀'s_levels": {"G₀W₀_levels_[binding_eV,kinetic_eV,electrons,make-up]": [[10.4, 22.4, 4, "62% H 1s, 35% Ga 4p"], [11.2, 22.3, 2, "49% P 3p, 23% H 1s"], [15.2, 16.8, 4, "50% H 1s, 46% P 3p"], [15.3, 15.7, 2, "44% Ga 4s, 35% H 1s"], [22.3, 16.2, 2, "55% P 3s, 36% H 1s"], [25.1, 350.6, 10, "99% Ga 3d"], [104.2, 165.7, 6, "100% Ga 3p", "DFT's"], [155.1, 87.9, 2, "99% Ga 3s", "DFT's"]], "BEB_cross_section_Å²": {"12 eV": 0.565, "15 eV": 1.77, "20 eV": 4.16, "30 eV": 7.18, "50 eV": 9.27, "70 eV": 9.49, "100 eV": 8.99, "200 eV": 7.01, "500 eV": 4.21, "1000 eV": 2.62}, "its_peak": {"eV": 65, "Å²": 9.51}, "BEB_rate_coefficient_for_Maxwellian_electrons_m³_per_s": {"kT = 2 eV": 2.9e-16, "kT = 3 eV": 2.4e-15, "kT = 5 eV": 1.5e-14, "kT = 10 eV": 7.3e-14}, "agreement": "Its first level, at 10.40 eV, is 1% above ωB97M-V's vertical ionisation energy without its spin–orbit shift. Its peak is 4% above that on Hartree–Fock's levels, and its rate at kT = 3 eV is 2% below theirs."}, "in_ωB97M-V": {"dipole_moment_D": 3.86, "mean_polarisability_Å³": 9.7}, "atoms_in_ωB97X-D3(BJ)_Å": "Ga 0.000 0.000 0.000; H 1.122 -1.007 -0.453; H -0.849 0.726 -1.109; H -0.627 -0.170 1.434; P 1.514 1.930 0.547; H 2.500 1.758 1.535; H 2.323 2.465 -0.471; H 0.943 3.125 1.019", "run_times": ["ωB97X-D3(BJ) relaxations of a neutral species, with its vibrations, and its single points in four functionals and with spin–orbit coupling, and its ions at that structure, its Hartree–Fock orbitals and its dipole in small fields, in PySCF (8 atoms): 187 s on 4 vCPUs (AMD EPYC).", "ωB97X-D3(BJ) single points of a neutral and its cation, with the neutral's Hartree–Fock orbitals and G0W0 levels, in PySCF (8 atoms): 33 s on 4 vCPUs (AMD EPYC)."]}